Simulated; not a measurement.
{"property": "hyperfine couplings of a paramagnetic defect, as ESR and ENDOR would see them", "host": "rutile SnO₂", "formula": "SnO2", "defect": "Mn on a site of Sn", "symbol": "Mn_Sn", "charge": 1, "spin_S": "2", "method": "Every coupling is calculated by DFT, and not measured, in the plane-wave PAW program VASP 6.6.1 (a patched build), with the tensors as in Szász, Hornos, Marsman and Gali (Phys. Rev. B 88, 075202). Each is under its method's name: the screened hybrid HSE06; DD-PBE0, an unscreened hybrid with a share of 1/ε∞ = 0.243 of exact exchange (with ε∞ from r²SCAN in our DFT code); the meta-GGA r²SCAN; or the GGA PBEsol. With less exact exchange a trapped carrier tends to spread further. The cell has 120 sites, on r²SCAN's lattice from our DFT code, with the Γ point alone, a cutoff of 400 eV and the PAW files Mn_pv, O and Sn_d_GW. The starting structure and the spin came from an earlier search over sites, shapes and spins, in r²SCAN and HSE06 in our DFT code. HSE06 relaxed it at that spin, aiming at forces under 0.05 eV/Å. Each method was then made self-consistent at that one structure and spin, from HSE06's orbitals. The contact term includes VASP's perturbative term for the core's polarisation at Mn and O, which VASP finds with a GGA's potential in every method. It leaves out the frozen core's polarisation at Sn. No zero-field splitting is given, since this method can't give one for spins on heavier atoms or on separate anions. The calculation is scalar-relativistic, with no spin–orbit coupling, and so has no g shift and no orbital term. It has no vibrations either. Nuclear spins, moments and abundances are from EasySpin's table, after Stone (IAEA INDC(NDS)-0658 and 0650).", "lab_check": "For transition-metal guests' own nuclei, the method missed its check against 28 measured couplings: HSE06's median error in a coupling's size was 39%, with 8 within 30%. DD-PBE0's was 39%, r²SCAN's 51% and PBEsol's 48%. Even the 16 d³ and d⁵ ions of V to Fe, which have little orbital moment, were all too small in size in HSE06, by 30 to 57%. The 5 d⁷ and d⁸ ions of Co, Ni and Cu, whose orbital term is left out, were all too large, by 15 to 216%. For nuclei other than transition-metal guests' own, the method passed its check against 73 measured couplings of 45 centres: HSE06's median error in a coupling's size was 7%, with 65 within 30%. DD-PBE0's was 7%, r²SCAN's 10% and PBEsol's 19%. HSE06's median error in 16 measured quadrupole couplings' sizes was 8%, and 58 of 71 centres had the point group of their source's model. Signs weren't checked, and many of the measured values were read from abstracts or from others' tables. Another 8 measured centres have no finished calculation.", "known_error": "In tests in HSE06 on a few centres, the largest coupling of the atom with the most spin changed by up to 7% in a cell twice as large (5 centres, in SiC, AlN, Si₃N₄ and HfO₂), by up to 3% with a higher cutoff and finer grids (9 centres), and by under 1% when relaxed further (10). In the first two of those tests, weaker couplings changed by up to 11% and 6%. All of those were at the Γ point. For five more centres in smaller cells of InGaZnO₄, In₂O₃ and ZnO, three of them at a mean-value point, the higher cutoff and finer grids changed none by over 4%. In narrower gaps the spin reaches further, and the errors are larger: for Se⁺ in Si, in PBEsol, 512 sites on a mesh changed the nearest Si's coupling by about 20%, and a weaker one by over a factor of two. Each PAW file was tested on a few small radicals or free ions, against all-electron X2C in PySCF in the same functional, with the coupling's operator by our own code. Each isotope below has VASP's error in a for the worst test with s-like spin, and for the worst with pure p or d spin, whose a comes from polarisation alone, where there was such a test. Those errors are percentages of the all-electron HSE06 value, and a positive one lies on the side away from zero. With p or d spin, much of r²SCAN's and PBEsol's difference from HSE06 in a is this error in the core's treatment, so b and the atoms' spins compare the functionals more fairly. The field gradients weren't tested in that way. Quadrupole couplings of B, Zn, Ga, Ge and In may be somewhat off. Searching 47 defects again, with three times the random moves, found a state that was over 0.1 eV lower at 5 of their 154 stable charges (3%), all in oxides.", "definitions": "Couplings are for H = S·A·I, with the state's whole spin S, and include the sign of the isotope's magnetic moment. The isotropic part a is the contact term. The axial part b is half of the dipolar principal value of largest size, so an axial tensor has a + 2b along its axis and a − b across it. At g = 2, 28.0 MHz splits a line by 1 mT. Vzz is the electric field gradient's principal value of largest size, and η is |Vxx − Vyy|/|Vzz|. In the methods other than HSE06, b and Vzz are from the principal values whose axes lie nearest to HSE06's. An atom's spin is the net spin, in electrons, of all the space that is nearer to it than to any other atom, so a vacancy's is shared among its neighbours. The parts by angular momentum are those within its PAW sphere, which misses much of a diffuse orbital and can take in some of a neighbour's. Places are in Å from the defect's middle. They and the axes are in the Cartesian frame of the primitive cell below. A small v is a vacancy.", "notes": ["Spin lies in the d shell of Mn. Except in high-spin d⁵ and octahedral d³, the missing orbital term can change its couplings by up to a factor of three, or even their sign."], "structure_in_HSE06": {"in_words": "One Mn lies on a 6-fold site of Sn, with 6 O at 1.85 to 2.05 Å.", "atoms_as_element_x_y_z_spin": ["Mn 0.00 0.00 0.00 2.96", "O 1.31 1.30 0.00 -0.01", "O 0.78 -0.97 1.46 0.03", "O 0.78 -0.97 -1.46 0.03", "O -0.97 0.78 1.46 0.03", "O -0.97 0.78 -1.46 0.03", "O -1.46 -1.45 0.00 0.86"]}, "spin_on_all_atoms_by_element": {"HSE06": {"Mn": 2.96, "O": 1.03, "Sn": 0.01}, "DD-PBE0": {"Mn": 2.95, "O": 1.04, "Sn": 0.01}, "r²SCAN": {"Mn": 2.82, "O": 1.18, "Sn": 0.0}, "PBEsol": {"Mn": 2.71, "O": 1.28, "Sn": 0.01}}, "isotopes": {"⁵⁵Mn": {"I": "5/2", "γ/2π_MHz/T": 10.529, "Q_barn": 0.33, "natural_abundance_percent": 100.0, "tests_on_radicals": {"with pure d spin": {"all_electron_a_in_HSE06_MHz": -291, "VASP's_error_percent": {"HSE06": -9, "r²SCAN": 13, "PBEsol": 0}}}}, "¹⁷O": {"I": "5/2", "γ/2π_MHz/T": -5.774, "Q_barn": -0.0256, "natural_abundance_percent": 0.038, "tests_on_radicals": {"with s-like spin": {"all_electron_a_in_HSE06_MHz": -275, "VASP's_error_percent": {"HSE06": 3, "r²SCAN": 15, "PBEsol": 6}}, "with pure p spin": {"all_electron_a_in_HSE06_MHz": -58.8, "VASP's_error_percent": {"HSE06": 5, "r²SCAN": 69, "PBEsol": 19}}, "VASP's_error_in_b_in_HSE06_percent": 2}}, "¹¹⁹Sn": {"I": "1/2", "γ/2π_MHz/T": -15.966, "natural_abundance_percent": 8.59, "tests_on_radicals": {"with s-like spin": {"all_electron_a_in_HSE06_MHz": -4108, "VASP's_error_percent": {"HSE06": -2, "r²SCAN": -3, "PBEsol": 4}}, "with pure p spin": {"all_electron_a_in_HSE06_MHz": -1134, "VASP's_error_percent": {"HSE06": -9, "r²SCAN": -22, "PBEsol": 8}}, "VASP's_error_in_b_in_HSE06_percent": 0}}}, "about_the_shells": "No symmetry was imposed on the runs. The approximate point group has those of the crystal's operations that keep the nearby atoms within 0.07 Å (0.2 Å in a flexible network, if its bonds match), and the main spins and their couplings within 15%, in HSE06 or on a mesh if one was run. Spins and tensors are averaged over it, since the supercell and its k-point often have less symmetry than the defect. Where they split like nuclei by more than that, the group found is too low. A shell is the nuclei of one element that lie about as far from the defect's middle and whose principal values match within about 5% of the largest, by symmetry or by chance. Its values are their mean, and its place, neighbours and axis are those of one of them. Only the defect's own atoms, those with the most spin and the most strongly coupled are given, and none that lies nearly as close to the defect's image in the next cell. The values are for one frozen structure, whose spin can be gathered on fewer atoms than ESR finds. A real centre that hops or tunnels between like distortions shows their average, and one on another of the host's sites may differ.", "approximate_point_group": "C2v", "shells": [{"nucleus": "⁵⁵Mn", "count": 1, "role": "the defect's own and the one with the most spin in HSE06", "place_Å": "0.00 0.00 0.00", "neighbours": "6 O at 1.85 to 2.05 Å", "spin_on_each_atom": {"HSE06": 2.965, "DD-PBE0": 2.953, "r²SCAN": 2.823, "PBEsol": 2.711}, "spin_in_its_sphere_in_HSE06": {"s": 0.015, "p": 0.022, "d": 2.927}, "isotropic_a_MHz": {"HSE06": -100, "DD-PBE0": -101, "r²SCAN": -88.7, "PBEsol": -91.8}, "core's_part_of_a_in_HSE06_MHz": -192, "axial_b_MHz": {"HSE06": 4.16, "DD-PBE0": 4.15, "r²SCAN": 3.47, "PBEsol": 3.89}, "principal_values_in_HSE06_MHz": [-105, -104, -92.0], "axis_of_b_in_HSE06": "0.71 -0.71 0.00", "quadrupole_coupling_eQVzz/h_MHz": {"HSE06": 15.2, "DD-PBE0": 15.0, "r²SCAN": 2.17, "PBEsol": -7.85}, "η_in_HSE06": 0.82}, {"nucleus": "¹⁷O", "count": 1, "place_Å": "-1.46 -1.45 0.00", "from_the_nearest_atom_with_the_most_spin_Å": 2.05, "neighbours": "1 Mn at 2.05 Å and 2 Sn at 2.25 Å", "spin_on_each_atom": {"HSE06": 0.858, "DD-PBE0": 0.856, "r²SCAN": 0.593, "PBEsol": 0.39}, "spin_in_its_sphere_in_HSE06": {"s": 0.013, "p": 0.681}, "isotropic_a_MHz": {"HSE06": -13.5, "DD-PBE0": -13.4, "r²SCAN": -17.8, "PBEsol": -3.44}, "core's_part_of_a_in_HSE06_MHz": 27.2, "axial_b_MHz": {"HSE06": -32.0, "DD-PBE0": -31.9, "r²SCAN": -22.8, "PBEsol": -15.1}, "principal_values_in_HSE06_MHz": [-77.5, 18.8, 18.1], "axis_of_b_in_HSE06": "0.71 -0.71 0.00", "quadrupole_coupling_eQVzz/h_MHz": {"HSE06": -12.1, "DD-PBE0": -12.0, "r²SCAN": -5.92, "PBEsol": -0.78}, "η_in_HSE06": 0.26}, {"nucleus": "¹¹⁹Sn", "count": 2, "place_Å": "-0.11 -0.11 3.15", "from_the_nearest_atom_with_the_most_spin_Å": 3.16, "neighbours": "6 O at 2.06 to 2.09 Å", "spin_on_each_atom": {"HSE06": 0.006, "DD-PBE0": 0.006, "r²SCAN": 0.006, "PBEsol": 0.008}, "spin_in_its_sphere_in_HSE06": {"s": 0.006, "p": 0.003}, "isotropic_a_MHz": {"HSE06": -69.6, "DD-PBE0": -69.7, "r²SCAN": -80.4, "PBEsol": -103}, "axial_b_MHz": {"HSE06": -2.5, "DD-PBE0": -2.51, "r²SCAN": -2.48, "PBEsol": -2.8}, "principal_values_in_HSE06_MHz": [-74.6, -67.4, -66.9], "axis_of_b_in_HSE06": "0.01 0.01 1.00"}, {"nucleus": "¹¹⁹Sn", "count": 2, "place_Å": "-2.53 -2.52 -1.65", "from_the_nearest_atom_with_the_most_spin_Å": 3.94, "neighbours": "6 O at 2.02 to 2.25 Å", "spin_on_each_atom": {"HSE06": -0.005, "DD-PBE0": -0.005, "r²SCAN": -0.006, "PBEsol": -0.004}, "spin_in_its_sphere_in_HSE06": {"s": -0.002, "p": -0.005, "d": -0.003, "f": 0.001}, "isotropic_a_MHz": {"HSE06": 20.7, "DD-PBE0": 21.0, "r²SCAN": 23.8, "PBEsol": 23.8}, "axial_b_MHz": {"HSE06": 0.97, "DD-PBE0": 0.96, "r²SCAN": 0.86, "PBEsol": 0.52}, "principal_values_in_HSE06_MHz": [22.6, 20.4, 19.0], "axis_of_b_in_HSE06": "0.52 0.52 0.68"}, {"nucleus": "¹¹⁹Sn", "count": 2, "place_Å": "2.27 2.26 -1.61", "from_the_nearest_atom_with_the_most_spin_Å": 3.59, "neighbours": "6 O at 2.05 to 2.11 Å", "spin_on_each_atom": {"HSE06": 0.002, "DD-PBE0": 0.002, "r²SCAN": 0.002, "PBEsol": 0.003}, "spin_in_its_sphere_in_HSE06": {"s": 0.001, "p": 0.001}, "isotropic_a_MHz": {"HSE06": -15.8, "DD-PBE0": -15.4, "r²SCAN": -13.2, "PBEsol": -16.0}, "axial_b_MHz": {"HSE06": -0.95, "DD-PBE0": -0.97, "r²SCAN": -1.05, "PBEsol": -1.18}, "principal_values_in_HSE06_MHz": [-17.7, -14.8, -14.8], "axis_of_b_in_HSE06": "0.63 0.63 -0.47"}, {"nucleus": "¹¹⁹Sn", "count": 4, "place_Å": "2.26 -2.47 1.58", "from_the_nearest_atom_with_the_most_spin_Å": 3.7, "neighbours": "6 O at 2.05 to 2.11 Å", "spin_on_each_atom": {"HSE06": 0.001, "DD-PBE0": 0.001, "r²SCAN": 0.001, "PBEsol": 0.001}, "spin_in_its_sphere_in_HSE06": {"s": 0.001}, "isotropic_a_MHz": {"HSE06": -13.2, "DD-PBE0": -12.9, "r²SCAN": -9.96, "PBEsol": -9.47}, "axial_b_MHz": {"HSE06": -0.62, "DD-PBE0": -0.63, "r²SCAN": -0.61, "PBEsol": -0.67}, "principal_values_in_HSE06_MHz": [-14.4, -12.6, -12.4], "axis_of_b_in_HSE06": "-0.63 0.66 -0.42"}, {"nucleus": "¹⁷O", "count": 1, "place_Å": "1.31 1.30 0.00", "from_the_nearest_atom_with_the_most_spin_Å": 1.85, "neighbours": "1 Mn at 1.85 Å and 2 Sn at 2.11 Å", "spin_on_each_atom": {"HSE06": -0.008, "DD-PBE0": -0.005, "r²SCAN": 0.043, "PBEsol": 0.079}, "spin_in_its_sphere_in_HSE06": {"s": -0.002, "p": -0.021}, "isotropic_a_MHz": {"HSE06": 2.44, "DD-PBE0": 2.44, "r²SCAN": -0.33, "PBEsol": 0.56}, "core's_part_of_a_in_HSE06_MHz": -0.62, "axial_b_MHz": {"HSE06": 3.84, "DD-PBE0": 3.78, "r²SCAN": 3.06, "PBEsol": 2.86}, "principal_values_in_HSE06_MHz": [10.1, -3.56, 0.76], "axis_of_b_in_HSE06": "0.71 0.71 0.00", "quadrupole_coupling_eQVzz/h_MHz": {"HSE06": 7.33, "DD-PBE0": 7.29, "r²SCAN": 6.42, "PBEsol": 5.95}, "η_in_HSE06": 0.64}, {"nucleus": "¹⁷O", "count": 4, "place_Å": "0.78 -0.97 1.46", "from_the_nearest_atom_with_the_most_spin_Å": 1.92, "neighbours": "1 Mn at 1.92 Å and 2 Sn at 2.09 to 2.11 Å", "spin_on_each_atom": {"HSE06": 0.031, "DD-PBE0": 0.034, "r²SCAN": 0.077, "PBEsol": 0.09}, "spin_in_its_sphere_in_HSE06": {"p": 0.016}, "isotropic_a_MHz": {"HSE06": -1.16, "DD-PBE0": -1.12, "r²SCAN": -2.96, "PBEsol": -0.79}, "core's_part_of_a_in_HSE06_MHz": 0.81, "axial_b_MHz": {"HSE06": -3.79, "DD-PBE0": -3.8, "r²SCAN": -4.47, "PBEsol": -4.42}, "principal_values_in_HSE06_MHz": [-8.75, 5.51, -0.26], "axis_of_b_in_HSE06": "0.78 0.56 0.28", "quadrupole_coupling_eQVzz/h_MHz": {"HSE06": 6.26, "DD-PBE0": 6.22, "r²SCAN": 5.49, "PBEsol": 5.53}, "η_in_HSE06": 0.46}], "agreement_between_methods": {"about": "Each is against HSE06. The overlap is 1 − Σ|s − s′|/Σ(|s| + |s′|) over all atoms, and is 1 where their spins are the same. The counts and the mean are over the shells above that have a principal value of 5 MHz or more in HSE06, and the mean is of the changes' sizes, in the principal value whose axis lies nearest to that of HSE06's largest. DD-PBE0 has nearly HSE06's share of exact exchange in this host, so their agreement is little test.", "DD-PBE0": {"overlap_of_the_atoms'_spins": 1.0, "shells_with_the_same_sign_of_a": "8 of 8", "same_strongest_shell": true, "mean_change_in_the_largest_principal_value_percent": 1}, "r²SCAN": {"overlap_of_the_atoms'_spins": 0.9, "shells_with_the_same_sign_of_a": "7 of 8", "same_strongest_shell": true, "mean_change_in_the_largest_principal_value_percent": 21}, "PBEsol": {"overlap_of_the_atoms'_spins": 0.82, "shells_with_the_same_sign_of_a": "8 of 8", "same_strongest_shell": false, "mean_change_in_the_largest_principal_value_percent": 25}}, "host_crystal": {"space_group": "P4_2/mnm", "primitive_cell_Å": ["0.0000 0.0000 3.2007", "4.7596 0.0000 0.0000", "0.0000 4.7596 0.0000"], "supercell_matrix": [[-2, 2, -1], [2, -1, -2], [-2, -2, 1]], "nearest_image_Å": 12.4}, "run_times": ["a rough start in PBEsol or PBEsol+U, an HSE06 relaxation, and the couplings in HSE06 and then in the three other methods, in VASP (120 atoms): 16,923 s on 16 vCPUs (AMD EPYC)."]}